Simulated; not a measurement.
{"formula": "AlPS4", "space_group": "P-42c", "property": "point defect", "of": {"defect": "F on S's site"}, "method": {"name": "HSE06 supercell at one k-point, with the atoms held where r²SCAN+rVV10 left them after a search in PBEsol, and corrected for its size", "program": "VASP 6.6.1, with our DFT code for the band gap and the permittivities, and pydefect 0.10.1 for the correction", "known_error": "Twenty donors' levels were 0.13 eV from measured ones on average, but the eight deeper than 0.1 eV were 0.3 off and the worst 1.2."}, "notes": ["Charges from +1 to −1 were calculated, in a supercell of 48 atoms whose images lie 11.4 Å apart. There, at one mean-value k-point, away from Γ, VASP relaxed ten defect structures with PBEsol, and then, with r²SCAN+rVV10, the best at each charge that the defect held. A relaxation stops, often at its first step in the second functional, once it is predicted to gain under 4 meV more in the first or 8 meV in the second, and that gain is counted. One that runs out of steps may have up to 50 meV left. The size correction (after Kumagai and Oba) uses a static permittivity of 4.8 to 5.8 by axis.", "Only the nearest neighbours are listed, so longer bonds may be left out.", "The remaining notes are on the crystal's structure and ground state.", "The gap in r²SCAN+rVV10 is typically 20 to 30% too narrow, by our tests."], "caution": "Some of these results are doubtful; see the notes after them.", "structure": {"cell": {"a": 5.678, "c": 8.967}, "sites": [["Al", "2a", 0, 0, 0.25], ["P", "2b", 0.5, 0, 0.25], ["S", "8n", 0.2042, 0.2764, 0.6235]], "relaxed_in": "r²SCAN+rVV10", "starting_structure": "a calculated one from the Materials Project"}, "values": {"host_band_gap_eV": 3.73, "stable_charges": [1, 0, -1], "transition_levels": [{"charges": "+1/0", "above_valence_band_eV": 0.81, "below_conduction_band_eV": 2.92}, {"charges": "0/-1", "above_valence_band_eV": 1.9, "below_conduction_band_eV": 1.83}]}, "ground_state": {"method": "r²SCAN+rVV10", "program": "our DFT code", "energy_above_hull_meV_per_atom": 0, "magnetic_order": "none"}, "notes_on_the_results": {"notes": ["VASP then ran HSE06 on three of the defect's structures and on the perfect cell, with the atoms held. Those are the states that were stable in r²SCAN or might become so, and the hybrid hasn't tested any other charge. The valence-band top is the perfect cell's highest level, moved by r²SCAN's step from its k-point to the true top, and the gap of 3.7 eV is HSE06's by our DFT code.", "As the Fermi level rises through the gap, the defect's charge goes from +1 to 0, then −1. (+1/0) lies 0.81 eV above the valence-band top and 2.92 eV below the conduction-band bottom. (0/−1) lies 1.90 eV above the valence-band top and 1.83 eV below the conduction-band bottom.", "Counting from the valence-band top, the study from r²SCAN+rVV10's energies, in the same gap, has (+1/0) at 0.77 eV; (0/−1) at 1.95 eV.", "At a charge of +1, it has 1 Al at 1.80 Å and 1 P at 1.98 Å, where S had 1 P at 2.06 Å and 1 Al at 2.26 Å, and lies 0.6 Å off the site. At a charge of 0, with one unpaired electron and 45% of the atoms' spin on one P, it has 1 Al at 1.68 Å, where S had 1 P at 2.06 Å and 1 Al at 2.26 Å (of which 1 P is now 2.80 Å away), and lies 0.8 Å off the site. At a charge of −1, it has 1 Al at 1.70 Å, where S had 1 P at 2.06 Å and 1 Al at 2.26 Å (of which 1 P is now 2.87 Å away), and lies 1.2 Å off the site.", "HSE06 often makes so wide a gap too narrow, by a few tenths of an eV or, in the widest, by over 2 eV, so levels may lie further from one edge or both than is given, and one just inside the true gap may be missed."]}, "run_times": {"this_property": ["Our DFT code, r²SCAN single point, 2 runs (12 atoms): 7 s (36 k-points) and 13 s (150 k-points) on 4 vCPUs (AMD EPYC).", "Our DFT code, r²SCAN single point with band energies, 4 runs (12 atoms): from 8 s (64 k-points, bands at 4 k-points) to 15 s (36 k-points, bands at 44 k-points) on 4 vCPUs (AMD EPYC), summing to 43 s.", "Our DFT code, HSE06 single point with band energies (12 atoms, 32 k-points, bands at 2 k-points): 41 s on 16 vCPUs (AMD EPYC).", "Our DFT code, r²SCAN DFPT Γ-point phonons, permittivity and Born charges with their ground state (12 atoms, 36 k-points, further k-points of its own for the field's response): 16 s on 16 vCPUs (AMD EPYC).", "pydefect, finite-size charge corrections, 11 runs: 2 to 3 s each on 4 vCPUs, summing to 28 s.", "Its runs, timed or not, include those on the perfect crystal, and the semilocal search for the defect's structures."]}}